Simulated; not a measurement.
{"formula": "NiF4", "space_group": "C2/m", "property": "orbital make-up of the electronic states", "method": {"name": "r²SCAN+U+rVV10 (U = 2.4 eV on Ni), with Löwdin's projections of the states", "program": "our DFT code", "known_error": "In our tests on eleven compounds of Cr to Ni, VASP's U, which acts on other orbitals than our DFT code's, gave the d states 1 to 9 points more of the valence edge, in one made the lowest empty state another band's, and moved the d states' centre up by up to 0.4 eV and the anion's p down by up to 0.6 in the five where those were compared, while another choice of orbitals often changes a share by 10 to 60% of itself."}, "notes": ["Our DFT code projects the states on free atoms' orbitals, made orthogonal by Löwdin's method, and our own script averages over energy, so counts and shares are approximate.", "A shell's centre is the mean energy of the middle 80% of its filled states, over all its element's atoms, and its marks are the means around their 10% and 90% points. Its count includes its share of the bonds, so a formally empty shell has one too.", "What a shell has below the lowest energy that is counted, as in the 2s bands of N, O and F, is left out, so its count can be short.", "Energies are from the valence-band top, and states are counted down to −12 eV. A shell may have gaps between its marks, so its centre is a mean and needn't be a level. Weight in a distant band can pull a mark far out, and the centre too.", "The U lowers the filled states of the shell that it acts on and raises the empty ones, so these figures depend on its size.", "The shares of the highest filled and the lowest empty state are means over any states that are degenerate with them. Those within 0.3 eV can differ, since a flatter band nearby can outweigh that state.", "The rest of the states lies in shells that aren't named, such as most elements' outer s, or in no orbital, as between the atoms. Most metals' empty p shells aren't projected on, so their neighbours' counts and shares take in part of that weight.", "The remaining notes are on the crystal's structure and ground state.", "In our tests on five chlorides and bromides, the gap in r²SCAN with a U was up to 1.5 eV too narrow. We have tested no fluoride, whose gap may be several eV too narrow.", "r²SCAN+U+rVV10 can choose the wrong magnetic order, or give one to a crystal that really has none."], "caution": "The crystal's structure or ground state is in some doubt; see the notes after the results.", "structure": {"cell": {"a": 5.3, "b": 3.057, "c": 7.712, "beta": 98.38}, "sites": [["Ni", "2a", 0, 0, 0], ["F", "4i", 0.3063, 0, 0.873], ["F", "4i", 0.4612, 0, 0.5832]], "relaxed_in": "r²SCAN+U+rVV10 (U = 2.4 eV on Ni)", "starting_structure": "a calculated one from the Alexandria database"}, "values": {"filled_shells": {"Ni 3d": {"electrons_per_atom": 8.2, "centre_eV": -1.63, "lower_mark_eV": -4.8, "upper_mark_eV": -0.3}, "F 2p": {"electrons_per_atom": 5.3, "centre_eV": -3.02, "lower_mark_eV": -5.7, "upper_mark_eV": -0.5}}, "shares_within_0.3_eV_of_the_valence_band_top_percent": {"Ni 3d": 57, "F 2p": 42, "the rest": 1}, "shares_within_0.3_eV_of_the_conduction_band_bottom_percent": {"F 2p": 92, "Ni 3d": 1, "the rest": 7}, "shares_of_the_highest_filled_state_percent": {"Ni 3d": 55, "F 2p": 43, "the rest": 2}, "shares_of_the_lowest_empty_state_percent": {"F 2p": 82, "the rest": 18}, "other_spins_edge_below_the_valence_band_top_eV": 0.0, "other_spins_edge_above_the_conduction_band_bottom_eV": 0.03, "top_and_bottom_have_opposite_spins": false}, "ground_state": {"method": "r²SCAN+U+rVV10", "program": "our DFT code", "energy_above_hull_meV_per_atom": 140, "magnetic_order": "ferromagnetic", "kind_of_order_is_decided_in_this_method": false}, "notes_on_the_results": {"notes": ["The remaining notes are on the crystal's structure and ground state.", "Another structure of this formula, one built by analogy in space group I4_1md, lies 77 meV per atom below the crystal.", "The magnetic order is undecided, since the lowest states are too close to rank with confidence."]}, "run_times": {"this_property": ["Our DFT code, r²SCAN+U+rVV10 single point with density of states (5 atoms, 400 k-points, 3,528-point k-mesh for the density of states, spin-polarised): 25 s on 16 vCPUs (AMD EPYC)."]}}